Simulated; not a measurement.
{"conductor": "Ru (hcp)", "boundary": "(11-24)[1-100] symmetric tilt boundary", "disorientation_deg": 76, "guest": "Ta", "series": ["The resistance that guests add to the (11-24)[1-100] symmetric tilt boundary of Ru (hcp)", "The resistance that Ta adds to conductors' grain boundaries"], "method": "Landauer transmission at zero bias between two semi-infinite perfect crystals, from plane-wave PAW DFT in our DFT code, in r²SCAN, PBEsol and LAK (the meta-GGA of Lebeda, Aschebrock and Kümmel), all on one structure. The junction's potential comes from a slab of 118 atoms, with about 15 Å or more of each crystal, k-points that span 38 Å or more, a Gaussian smearing of 0.1 eV and no search for lower electronic states. Each crystal's potential comes from a bulk run of its own. The plane waves fade out smoothly around 450 eV in r²SCAN, 360 eV in PBEsol and 570 eV in LAK. The conductance per area, G, is averaged over the electrons' energies at 300 K, with the atoms at rest, and is summed over 708 inequivalent k-points in r²SCAN, which the program refined. With G₁ and G₂ the perfect crystals' ballistic conductances, the specific resistance is 1/G − (1/G₁ + 1/G₂)/2, a formula that takes the arriving electrons' directions to be randomised. 1 fΩ m² is 10⁻¹⁵ Ω m². Those sizes and methods are of the cell with 3.1 guests per nm². The clean boundary has the same cutoffs, in its own repeat.", "structure_found_by": "The clean boundary is flat, ordered and at 0 K. 1,062 trials on interatomic potentials, ranked by the learned potential PET-MAD, proposed its forms. r²SCAN relaxed the best in a periodic bicrystal, whose boundaries are about 13 Å apart, and this is the lowest that ended soundly, or the simplest that ties with it. It was then set between two perfect crystals at r²SCAN's lattice, which were held at the offset of that bicrystal's grains, and r²SCAN relaxed the 20 Å between them again, in a slab with about 7 Å or more of each. At 1.55 guests per nm², a learned potential proposed the guest's sites, r²SCAN relaxed 6 of them, and the lowest sound one was taken. Each denser cell starts from that site in a smaller repeat, with no new search, so it needn't be the lowest form at its coverage, and whether it would form wasn't calculated. Every cell was relaxed as a bicrystal with guests at one of its two boundaries, whose grains could part and slide, and then between perfect crystals as the clean one was. The guests are an ordered array, and not a random one. The dilute guest had no moment over 0.1 μB, so no cell has spin.", "tests": "On 15 ordered grain boundaries in 11 conductors, 25 Å of each crystal in the slab changed the resistance by at most 0.5%. Relaxing a region about 10 Å thicker around each of those boundaries changed its resistance by at most 2%. As a second code, SIESTA with TBtrans repeated 200 of our smaller ordered boundaries in PBEsol, on the same structures and by the same formula. Of those, 95 had a guest, and 183 were drawn at random. It gave no result on 2 more. Our DFT code's whole resistance differed from SIESTA's by a median 1.3%, and by at most 20%. In seven null tests, in which the guest was the host's own atom in a shaken supercell, the resistance came within 1.5% of the clean boundary's, and our margin for a real change is twice that. Without the refined run, what the guests add in the main method moved by a median 0.2% of the clean boundary's resistance, and by at most 3%, in 51 cells of 19 cases. A null test at copper's coherent twin was then 3.6% off, so without that run the margin is 7% at a boundary that reflects under a tenth.", "lab_check": "We found no usable measurement of what a known amount of an impurity adds to a boundary's resistance. On elemental metals' clean boundaries this method missed its lab check, as in earlier studies, since real polycrystals resisted up to several times as much.", "the_dilute_site": {"about": "In r²SCAN, PBEsol and RPBE, on r²SCAN's structures, scaled to each method's lattice, at a fixed length and at 0 K. A negative energy favours the boundary over the guest's lowest site in the bulk. In 20 tests, twice the area moved such an energy by about 0.04 eV on average (3 to 6% of the mean size), and by 0.2 eV at most. The lab check above isn't of these energies.", "sort": "in place of Ru", "distance_from_the_boundary's_plane_A": 0.0, "segregation_energy_eV": {"r²SCAN": -0.42, "PBEsol": -0.52, "RPBE": -0.42}}, "by_coverage": [{"guests_per_nm2": 1.55, "guests'_spacing_along_their_rows_and_between_those_A": [8.3, 7.7], "doubts": ["Some of these results are doubtful; see the notes after them."], "results": {"r²SCAN": {"specific_resistance_fOhm_m2": 0.737, "conductance_per_fOhm_m2": 0.767, "perfect_crystal's_ballistic_conductance_per_fOhm_m2": 1.76, "percent_of_channels_reflected": 56.5, "program's_estimate_of_the_k_sum's_error_in_the_conductance_percent": 0.9}, "PBEsol": {"specific_resistance_fOhm_m2": 0.734, "conductance_per_fOhm_m2": 0.7671, "perfect_crystal's_ballistic_conductance_per_fOhm_m2": 1.75, "percent_of_channels_reflected": 56.3, "program's_estimate_of_the_k_sum's_error_in_the_conductance_percent": 1.0}, "LAK": {"specific_resistance_fOhm_m2": 0.749, "conductance_per_fOhm_m2": 0.7609, "perfect_crystal's_ballistic_conductance_per_fOhm_m2": 1.77, "percent_of_channels_reflected": 57.0, "program's_estimate_of_the_k_sum's_error_in_the_conductance_percent": 0.9}}, "clean_boundary's_specific_resistance_fOhm_m2": {"r²SCAN": 0.743, "PBEsol": 0.741, "LAK": 0.749}, "added_resistance_fOhm_m2": {"r²SCAN": -0.006, "PBEsol": -0.008, "LAK": 0.0}, "added_as_percent_of_the_clean": {"r²SCAN": -1, "PBEsol": -1, "LAK": 0}, "agreement": "The change is within our margin of 3% in every method.", "in_r²SCAN": {"guest's_neighbours_within_1.25_times_its_shortest_bonds_A": {"Ru": [2.75, 2.75, 2.78, 2.78, 2.8, 2.8, 2.82, 2.82, 2.83, 2.83, 2.83, 2.83]}, "widening_over_the_clean_boundary_A": 0.05, "grains'_slide_from_the_start_A": 0.0, "largest_change_in_a_distance_under_3.5_A_from_the_start_A": 0.01, "guest's_Bader_charge_e": 1.38}, "notes_on_the_results": {"doubts": ["In r²SCAN and PBEsol and LAK this cell or the clean one lacks the second, refined self-consistent run, so their difference is less sure.", "In the transmission's longer slab r²SCAN leaves a force of 0.18 eV/Å on a relaxed atom."]}}, {"guests_per_nm2": 3.1, "guests'_spacing_along_their_rows_and_between_those_A": [4.7, 6.9], "doubts": ["Some of these results are doubtful; see the notes after them."], "results": {"r²SCAN": {"specific_resistance_fOhm_m2": 0.729, "conductance_per_fOhm_m2": 0.7714, "perfect_crystal's_ballistic_conductance_per_fOhm_m2": 1.76, "percent_of_channels_reflected": 56.2, "program's_estimate_of_the_k_sum's_error_in_the_conductance_percent": 0.9}, "PBEsol": {"specific_resistance_fOhm_m2": 0.722, "conductance_per_fOhm_m2": 0.7733, "perfect_crystal's_ballistic_conductance_per_fOhm_m2": 1.75, "percent_of_channels_reflected": 55.9, "program's_estimate_of_the_k_sum's_error_in_the_conductance_percent": 0.8}, "LAK": {"specific_resistance_fOhm_m2": 0.746, "conductance_per_fOhm_m2": 0.7626, "perfect_crystal's_ballistic_conductance_per_fOhm_m2": 1.77, "percent_of_channels_reflected": 56.9, "program's_estimate_of_the_k_sum's_error_in_the_conductance_percent": 0.9}}, "clean_boundary's_specific_resistance_fOhm_m2": {"r²SCAN": 0.743, "PBEsol": 0.741, "LAK": 0.749}, "added_resistance_fOhm_m2": {"r²SCAN": -0.014, "PBEsol": -0.019, "LAK": -0.003}, "added_as_percent_of_the_clean": {"r²SCAN": -2, "PBEsol": -3, "LAK": 0}, "agreement": "The change is within our margin of 3% in every method.", "in_r²SCAN": {"guest's_neighbours_within_1.25_times_its_shortest_bonds_A": {"Ru": [2.76, 2.76, 2.78, 2.78, 2.82, 2.82, 2.82, 2.82, 2.82, 2.82, 2.83, 2.84]}, "widening_over_the_clean_boundary_A": 0.1, "grains'_slide_from_the_start_A": 0.0, "largest_change_in_a_distance_under_3.5_A_from_the_start_A": 0.06, "guest's_Bader_charge_e": 1.37}, "notes_on_the_results": {"doubts": ["In r²SCAN and PBEsol and LAK this cell or the clean one lacks the second, refined self-consistent run, so their difference is less sure.", "In the transmission's longer slab r²SCAN leaves a force of 0.18 eV/Å on a relaxed atom."]}}], "the_boundary": {"about": "In r²SCAN, for the clean boundary in the periodic bicrystal. A bond joins atoms within 3.24 Å. An atom is disturbed if its neighbours lie, as a root mean square, over a tenth of the shortest bond from their places in either grain.", "lattice_constants_A": [2.704, 2.704, 4.262], "energy_J_m2": 1.985, "excess_volume_A3_per_A2": 0.33, "repeat's_area_A2": 32.3, "the_boundary's_plane_is": "a mirror", "disturbed_atoms_per_nm2": 31.0, "net_bonds_missing_per_nm2": 18.6, "shortest_distances_A": {"bicrystal": {"Ru–Ru": 2.32}, "bulk": {"Ru–Ru": 2.64}}}, "structure_at_3.1_guests_per_nm2": {"guest's_place_among_the_atoms_between_counted_from_0": 22, "repeat_in_the_plane_A": [[4.6836, 0.0, 0.0], [0.0, 6.8859, 0.0]], "lower_crystal": {"fills_the_heights_below_A": 3.095, "vectors_A": [[4.6836, 0.0, 0.0], [0.0, 6.8859, 0.0], [-2.3418, 1.0619, 0.8369]], "atoms_A": [["Ru", 0.392, 5.953, 4.351], ["Ru", 1.953, 4.634, 6.024]]}, "atoms_between_A": [["Ru", 4.293, 1.43, 3.527], ["Ru", 2.737, 4.874, 3.527], ["Ru", 1.954, 2.503, 4.351], ["Ru", 0.391, 5.945, 4.35], ["Ru", 4.295, 3.571, 5.188], ["Ru", 2.733, 0.125, 5.183], ["Ru", 1.954, 4.622, 6.019], ["Ru", 0.394, 1.185, 6.017], ["Ru", 2.737, 2.234, 6.871], ["Ru", 4.294, 5.678, 6.881], ["Ru", 1.953, 6.756, 7.689], ["Ru", 0.387, 3.309, 7.701], ["Ru", 4.3, 0.928, 8.525], ["Ru", 2.733, 4.363, 8.546], ["Ru", 1.923, 1.973, 9.339], ["Ru", 0.423, 5.427, 9.352], ["Ru", 2.722, 6.489, 10.248], ["Ru", 4.325, 3.046, 10.269], ["Ru", 0.379, 0.685, 11.072], ["Ru", 1.924, 4.137, 11.098], ["Ru", 2.734, 1.746, 11.754], ["Ru", 4.278, 5.137, 11.76], ["Ta", 1.926, 6.2, 12.933], ["Ru", 0.385, 2.677, 12.933], ["Ru", 4.278, 5.135, 14.105], ["Ru", 2.735, 1.745, 14.111], ["Ru", 1.925, 4.135, 14.767], ["Ru", 0.38, 0.683, 14.793], ["Ru", 4.326, 3.044, 15.596], ["Ru", 2.723, 6.487, 15.618], ["Ru", 0.424, 5.425, 16.513], ["Ru", 1.924, 1.971, 16.526], ["Ru", 2.734, 4.36, 17.319], ["Ru", 4.301, 0.926, 17.34], ["Ru", 0.388, 3.306, 18.164], ["Ru", 1.954, 6.754, 18.176], ["Ru", 4.296, 5.675, 18.984], ["Ru", 2.738, 2.231, 18.994], ["Ru", 0.395, 1.182, 19.848], ["Ru", 1.955, 4.619, 19.846], ["Ru", 2.735, 0.122, 20.682], ["Ru", 4.297, 3.568, 20.677], ["Ru", 0.393, 5.942, 21.515], ["Ru", 1.956, 2.5, 21.515], ["Ru", 2.738, 4.871, 22.338], ["Ru", 4.295, 1.426, 22.338]], "upper_crystal": {"fills_the_heights_above_A": 22.77, "vectors_A": [[-4.6836, 0.0, 0.0], [0.0, -6.8859, 0.0], [2.3418, -1.0619, 0.8369]], "atoms_A": [["Ru", 4.297, 0.93, 17.33], ["Ru", 2.736, 2.249, 19.004]]}}, "run_times": ["r²SCAN relaxation between two leads, in our DFT code (78 atoms): 11 s on one H200.", "r²SCAN relaxation of a bicrystal and its third vector, in our DFT code, 2 runs (120 atoms): 37 to 284 s each on 32 vCPUs (AMD EPYC, Intel Xeon).", "r²SCAN relaxation between two leads, in our DFT code, 2 runs (78 to 156 atoms): 80 to 1,187 s each on 32 vCPUs (AMD EPYC, Intel Xeon).", "r²SCAN transmission in our DFT code, 3 runs (118 to 236 atoms): 574 to 7,833 s each on 32 vCPUs (AMD EPYC, Intel Xeon).", "PBEsol transmission in our DFT code, 3 runs (118 to 236 atoms): 804 to 6,116 s each on 32 vCPUs (AMD EPYC, AMD EPYC 9755, Intel Xeon).", "LAK transmission in our DFT code, in which at least one calculation stopped for want of memory (236 atoms): 1,178 s on 32 vCPUs (AMD EPYC 9755).", "LAK transmission in our DFT code, 3 runs (118 to 236 atoms): 1,221 to 17,781 s each on 32 vCPUs (Intel Xeon).", "r²SCAN relaxation of a bicrystal and its third vector, in our DFT code, 2 runs (60 atoms): 25 to 130 s each on 16 vCPUs (AMD EPYC, Intel Xeon 6975P-C)."]}